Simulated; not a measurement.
{"formula": "LiBr", "space_group": "Fm-3m", "property": "the optical frequencies, with the atoms that move in each", "method": {"name": "lattice dynamics at Γ, starting from the crystal as relaxed in LDA", "program": "our DFT code", "run_in": "LDA", "as_run": ["Our DFT code calculated the vibrations at Γ by perturbation theory in LDA, for the relaxed crystal."], "in_general": "The harmonic frequencies at the zone centre of the primitive cell are calculated in the ground state's own method and magnetic order, for a metal or an insulator. They leave out the longitudinal shift, anharmonicity and the rest of the zone, so they can't show that a crystal is stable. Against 15 or more crystals' measurements, r²SCAN's and HSE06's highest frequency was typically 2 or 3% off, more if soft. Our DFT code gives the force constants, or VASP the forces on displaced atoms, from which our own scripts take them. The scripts impose the crystal's symmetry and the acoustic sum rule, and find the modes."}, "notes": ["Our DFT code calculated the vibrations at Γ by perturbation theory in LDA, for the relaxed crystal."], "values": {"lowest_optical_vibration_at_Γ_in_cm⁻¹": 196, "highest_vibration_at_Γ_without_the_longitudinal_shift_in_cm⁻¹": 196}, "structure": {"cell": {"a": 5.311}, "sites": [["Li", "4a", 0, 0, 0], ["Br", "4b", 0.5, 0.5, 0.5]], "relaxed_in": "LDA", "starting_structure": "a measured one from the Crystallography Open Database"}, "notes_on_the_results": {"notes": ["Optical vibrations at Γ in cm⁻¹: 196 (×3). Its kinetic energy is 92% Li. In a polar crystal these are the transverse frequencies.", "Each element's frequency in cm⁻¹, if one of its atoms moved in every primitive cell, all in step, with the other atoms held, as a root mean square over sites and directions: Li 188 and Br 55. That leaves out the forces between an atom and its own copies, the nearest 3.8 Å away, so an atom that moved alone could be far faster. The root mean square of all the frequencies at Γ, with the three acoustic ones as zero, is 138 cm⁻¹."]}, "run_times": {"this_calculation": ["Our DFT code, LDA DFPT Γ-point phonons with their ground state (2 atoms, 6×6×6 k-mesh): 3 s on 4 vCPUs (Intel Xeon)."]}}